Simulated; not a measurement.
{"formula": "RuCuAl2", "space_group": "Cmme", "property": "electric field gradients and quadrupole couplings", "method": {"name": "r²SCAN", "program": "dft", "known_error": "In our tests on 74 crystals, 83 quadrupole couplings of various elements lay typically 10% from the measured ones, and within 25% four times in five, though small ones can be far off."}, "notes": ["The gradients are for atoms at rest. Vzz is the tensor's principal value of largest size. A coupling is the size of eQVzz/h, for the isotope's tabulated quadrupole moment Q (Stone, IAEA, INDC(NDS)-0833, 2021). A site's number counts its element's sites in the structure's order."], "caution": "Some of these results are doubtful; see the notes after them.", "values": {"sites": {"Ru": {"Vzz_1e21_V_per_m2": -9.42, "asymmetry": 0.03, "isotope": "101Ru", "quadrupole_coupling_size_MHz": 105, "highest_NQR_line_MHz": 31.4}, "Cu": {"Vzz_1e21_V_per_m2": 1.96, "asymmetry": 0.37, "Vzz_axis": "along c (towards a neighbouring Al)", "isotope": "63Cu", "quadrupole_coupling_size_MHz": 10.4, "highest_NQR_line_MHz": 5.33}, "Al1": {"Vzz_1e21_V_per_m2": -1.9, "asymmetry": 0.67, "isotope": "27Al", "quadrupole_coupling_size_MHz": 6.74, "highest_NQR_line_MHz": 1.88}, "Al2": {"Vzz_1e21_V_per_m2": 2.32, "asymmetry": 0.23, "isotope": "27Al", "quadrupole_coupling_size_MHz": 8.23, "highest_NQR_line_MHz": 2.44}}}, "structure": {"cell": {"a": 5.07, "b": 8.133, "c": 5.116}, "sites": [["Ru", "4g", 0, 0.25, 0.3137], ["Cu", "4a", 0.25, 0, 0], ["Al", "4b", 0.25, 0, 0.5], ["Al", "4g", 0, 0.25, 0.8164]], "relaxed_in": "r²SCAN", "starting_structure": "a calculated one, made by putting other elements into a structure from the Materials Project or the Crystallography Open Database and relaxing it with the learned potential PET-OMat"}, "ground_state": {"method": "r²SCAN", "program": "dft", "energy_above_hull_meV_per_atom": 54, "magnetic_order": "none"}, "notes_on_the_results": {"notes": ["By Löwdin's projections, Cu's d orbitals hold 9.71 electrons, and dxy + dx²−y² − (dxz + dyz)/2 − dz² is +0.01, with z along the axis of Vzz. These counts move charge from anions to cations, so they compare only between sites with like neighbours, and to about 0.03 electron. A positive imbalance makes Vzz more positive, but uneven p orbitals, which aren't counted, often outweigh it.", "At Ru, Al1 and Al2, a coarser mesh of k-points may change the gradient by up to a quarter, or by 0.04 × 10²¹ V/m² where it is small."]}, "run_times": {"this_property": ["r²SCAN single point with electric field gradients, 2 runs (8 atoms): 10 s (1,792 k-points) and 18 s (4,212 k-points) on 16 vCPUs (AMD EPYC).", "r²SCAN single point (8 atoms, 896 k-points): 19 s on 4 vCPUs (AMD EPYC).", "Together these used 8.7 vCPU-minutes."]}}